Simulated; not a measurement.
{"formula": "Fe2NbGe", "space_group": "Fm-3m", "property": "orbital make-up of the electronic states", "method": {"name": "r²SCAN, with Löwdin's projections of the states", "program": "our DFT code", "known_error": "In our tests on 61 crystals, our DFT code and VASP agreed within 0.05 eV on a centre and 1 point on a share nine times in ten, but another choice of orbitals often changes a share by 10 to 60% of itself, and typically moves a centre by 0.1 eV, or by 0.3 for an early metal's d and 0.7 for a metal's p."}, "notes": ["Our DFT code projects the states on free atoms' orbitals, made orthogonal by Löwdin's method, and our own script averages over energy, so counts and shares are approximate.", "A shell's centre is the mean energy of the middle 80% of its filled states, over all its element's atoms, and its marks are the means around their 10% and 90% points. Its count includes its share of the bonds, so a formally empty shell has one too.", "Energies are from the Fermi level, and states are counted down to −12 eV, or −17 for Nb 4d, Ge 4s and Ge 4p. A shell may have gaps between its marks, so its centre is a mean and needn't be a level. Weight in a distant band can pull a mark far out, and the centre too.", "Densities of states are of both spins, and are converged to about 5%, except beside narrow peaks and in dips. Those at the Fermi level are averaged over about 0.1 eV, so beside a steep edge they take in its tail.", "The rest of the states lies in shells that aren't named, such as most elements' outer s, or in no orbital, as between the atoms. Most metals' empty p shells aren't projected on, so their neighbours' counts and shares take in part of that weight.", "The remaining notes are on the crystal's structure and ground state.", "r²SCAN puts the magnetic metals Cr, Fe and Co too low in energy beside many of their compounds, so one that has been made can seem unstable, most of all where that element is among its competing phases.", "r²SCAN can give a metal moments that are too large, or that the real one lacks, and can choose the wrong order."], "caution": "The crystal's structure or ground state is in some doubt; see the notes after the results.", "values": {"filled_shells": {"Fe 3d": {"electrons_per_atom": 6.9, "centre_eV": -2.25, "lower_mark_eV": -4.3, "upper_mark_eV": -0.8}, "Nb 4d": {"electrons_per_atom": 4.4, "centre_eV": -3.25, "lower_mark_eV": -6.4, "upper_mark_eV": -1.3}, "Ge 4s": {"electrons_per_atom": 1.3, "centre_eV": -10.39, "lower_mark_eV": -11.2, "upper_mark_eV": -6.8}, "Ge 4p": {"electrons_per_atom": 3.1, "centre_eV": -4.65, "lower_mark_eV": -6.4, "upper_mark_eV": -2.1}}, "states_at_the_fermi_level_per_eV_per_atom": 0.29, "mean_states_per_eV_per_atom_in_ranges_from_the_fermi_level": {"−1.5 to 0 eV": 0.94, "−0.3 to 0 eV": 0.33, "0 to 0.3 eV": 0.35, "0 to 1.5 eV": 0.56}, "shares_at_the_fermi_level_percent": {"Fe 3d": 68, "Nb 4d": 14, "Ge 4p": 9, "Ge 4s": 1, "the rest": 8}, "states_at_the_fermi_level_per_eV_per_atom_of_its_element": {"Fe 3d": 0.4, "Nb 4d": 0.16, "Ge 4s": 0.009, "Ge 4p": 0.11}}, "structure": {"cell": {"a": 5.954}, "sites": [["Fe", "8c", 0.25, 0.25, 0.25], ["Nb", "4a", 0, 0, 0], ["Ge", "4b", 0.5, 0.5, 0.5]], "relaxed_in": "r²SCAN", "starting_structure": "a calculated one from the Alexandria database"}, "ground_state": {"method": "r²SCAN", "program": "our DFT code", "energy_above_hull_meV_per_atom": 177, "magnetic_order": "antiferromagnetic"}, "notes_on_the_results": {"notes": ["Within 1.5 eV of the Fermi level the density of states, per eV and atom and averaged over about 0.1 eV, is highest (1.92) at −1.40 eV. Within 1.5 eV of the Fermi level it is lowest (0.28) at −0.05 eV.", "The remaining notes are on the crystal's structure and ground state.", "In its magnetic order, a distortion strains the crystal by up to 2.6%, which is averaged out in the structure that is given."]}, "run_times": {"this_property": ["Our DFT code, r²SCAN single point with density of states (8 atoms, 384 k-points, 3,072-point k-mesh for the density of states, spin-polarised): 22 s on 16 vCPUs (AMD EPYC)."]}}